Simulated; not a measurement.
{"formula": "C30H26CuN4O4", "space_group": "P-1", "property": "band gap", "method": {"name": "HSE06, without phonons or spin–orbit coupling", "program": "dft", "known_error": "In our tests on nine magnetic oxides of copper, HSE06's gap was always wider than the measured one, by 1.4 eV on average."}, "notes": ["Excitations within a partly filled d shell can absorb light far below this gap.", "Coordinates of k are in the reciprocal axes of the conventional cell.", "The remaining notes are on the crystal's structure and ground state.", "r²SCAN binds monovalent Cu in oxides too weakly against divalent Cu and the metal, by about 0.1 eV for each Cu atom in our test against measurement. So it makes Cu₂O unstable against CuO and Cu, though the real one is stable.", "r²SCAN+rVV10 can choose the wrong magnetic order, or give one to a crystal that really has none."], "caution": "The crystal's structure or ground state is in some doubt; see the notes after the results.", "values": {"band_gap_eV": 3.75, "gap_type": "direct", "valence_top_at": "zone-boundary point k = (0.5, 0, −0.5)", "conduction_bottom_at": "zone-boundary point k = (0.5, 0, −0.5)", "least_direct_gap_eV": 3.75, "sizes_of_the_largest_moments_within_atomic_spheres_μB": {"Cu": 0.73}}, "structure": {"cell": {"a": 7.011, "b": 7.314, "c": 12.716, "alpha": 101.04, "beta": 93.97, "gamma": 102.96}, "sites": [["N", "2i", 0.1605, 0.264, 0.0103], ["N", "2i", 0.2296, 0.5479, 0.9646], ["H", "2i", 0.0428, 0.3004, 0.8596], ["H", "2i", 0.1076, 0.3992, 0.7003], ["H", "2i", 0.0908, 0.7997, 0.3025], ["H", "2i", 0.1381, 0.5753, 0.3096], ["H", "2i", 0.2124, 0.1297, 0.3458], ["H", "2i", 0.233, 0.2222, 0.5438], ["H", "2i", 0.2276, 0.6511, 0.9196], ["H", "2i", 0.3497, 0.6891, 0.4832], ["H", "2i", 0.3481, 0.2324, 0.2108], ["H", "2i", 0.3685, 0.7813, 0.6834], ["H", "2i", 0.3776, 0.1613, 0.7124], ["H", "2i", 0.4382, 0.4788, 0.6647], ["H", "2i", 0.4805, 0.878, 0.1114], ["Cu", "1a", 0, 0, 0], ["C", "2i", 0.0435, 0.671, 0.3353], ["C", "2i", 0.0897, 0.1707, 0.3832], ["C", "2i", 0.056, 0.7247, 0.4556], ["C", "2i", 0.101, 0.2236, 0.4944], ["C", "2i", 0.0796, 0.8304, 0.6817], ["C", "2i", 0.094, 0.8806, 0.8018], ["C", "2i", 0.1337, 0.3622, 0.9354], ["C", "2i", 0.2262, 0.7288, 0.5209], ["C", "2i", 0.2376, 0.7798, 0.6323], ["C", "2i", 0.2851, 0.3953, 0.0945], ["C", "2i", 0.3271, 0.5765, 0.0664], ["C", "2i", 0.3732, 0.3724, 0.1911], ["C", "2i", 0.4472, 0.7399, 0.1343], ["C", "2i", 0.4723, 0.2844, 0.7681], ["C", "2i", 0.4928, 0.5347, 0.2591], ["O", "2i", 0.0327, 0.0332, 0.1576], ["O", "2i", 0.2253, 0.8388, 0.8576]], "relaxed_in": "r²SCAN+rVV10", "starting_structure": "a measured one from the Crystallography Open Database"}, "ground_state": {"method": "r²SCAN+rVV10", "program": "dft", "energy_above_hull_meV_per_atom": 166, "band_gap_eV": 1.9, "magnetic_order": "ferromagnetic", "kind_of_order_is_decided_in_this_method": false}, "notes_on_the_results": {"notes": ["Both edges belong to the minority spin.", "The valence bands are as high at the zone-boundary point k = (0.5, 0, 0), to within 0.01 eV.", "The remaining notes are on the crystal's structure and ground state.", "Its volume ends 8% smaller than in the measured structure from which it began. The calculation leaves out thermal and zero-point expansion.", "The magnetic order is undecided, since the lowest states are too close to rank with confidence. The spins lie 7.0 Å or more apart and hardly couple, so they would be paramagnetic at all but the lowest temperatures."]}, "run_times": {"this_property": ["HSE06 single point with band energies (65 atoms, 18 k-points, bands at 6 k-points, spin-polarised): 76 s on 32 vCPUs (Intel Xeon)."]}}